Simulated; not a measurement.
{"formula": "Na3AsS3", "space_group": "P2_13", "property": "point defect", "of": {"defect": "Na vacancy", "site": ["Na", "4a", 0.0814, 0.0814, 0.0814]}, "method": {"name": "HSE06 supercell at one k-point, with the atoms held where r²SCAN left them after a search in PBEsol, and corrected for its size", "program": "VASP 6.6.1, with our DFT code for the band gap and the permittivities, and pydefect 0.10.1 for the correction", "known_error": "This sort of defect wasn't checked systematically, but donors' levels deeper than 0.1 eV were 0.3 eV from measured ones on average, and anion vacancies' 0.5 eV; it binds localised holes less deeply than our study in r²SCAN, by up to 2 eV in the widest gaps."}, "notes": ["The remaining notes are on the crystal's structure and ground state.", "The gap in r²SCAN is typically 20 to 30% too narrow, by our tests."], "caution": "Some of these results are doubtful; see the notes after them.", "structure": {"cell": {"a": 8.533}, "sites": [["Na", "4a", 0.0814, 0.0814, 0.0814], ["Na", "4a", 0.3115, 0.3115, 0.3115], ["Na", "4a", 0.8183, 0.8183, 0.8183], ["As", "4a", 0.5278, 0.5278, 0.5278], ["S", "12b", 0.0016, 0.2245, 0.3948]], "relaxed_in": "r²SCAN", "starting_structure": "a measured one from the Crystallography Open Database"}, "values": {"host_band_gap_eV": 3.43, "stable_charges": [0, -1], "further_charges_may_be_stable": true, "transition_levels": [{"charges": "0/-1", "above_valence_band_eV": null, "below_conduction_band_eV": null}]}, "ground_state": {"method": "r²SCAN", "program": "our DFT code", "energy_above_hull_meV_per_atom": 0, "magnetic_order": "none"}, "notes_on_the_results": {"notes": ["Charges from +1 to −1 were calculated, in a supercell of 56 atoms whose images lie 12.1 Å apart. There, at one mean-value k-point, away from Γ, VASP relaxed eleven defect structures with PBEsol, and then, with r²SCAN, the best at each charge that the defect held. A relaxation stops, often at its first step in the second functional, once it is predicted to gain under 4 meV more in the first or 8 meV in the second, and that gain is counted. One that runs out of steps may have up to 50 meV left. The size correction (after Kumagai and Oba) uses a static permittivity of 9.9. Of three sites it is on the one that is lowest at a charge of −1, by 0.16 and 0.34 eV in PBEsol. Its other charges were started only there, and on another site its levels may differ.", "VASP then ran HSE06 on two of the defect's structures and on the perfect cell, with the atoms held. Those are the states that were stable in r²SCAN or might become so, and the hybrid hasn't tested any other charge. The valence-band top is the perfect cell's highest level, moved by r²SCAN's step from its k-point to the true top, and the gap of 3.4 eV is HSE06's by our DFT code.", "As the Fermi level rises through the gap, the defect's charge goes from 0 to −1. (0/−1) isn't settled: at a charge of 0, the study in r²SCAN, with self-interaction taken out, traps its hole, and the hybrid binds it less than that study does, and by under 0.6 eV if at all, on a structure from that study. It isn't known whether the defect can turn positive.", "Counting from the valence-band top, the study from r²SCAN's energies, in the same gap, has (0/−1) at 1.05 eV. That study's energy at a charge of 0 isn't plain r²SCAN's, whose self-interaction tends to spread a carrier. The trapped hole's energy is taken from its orbital, as calculated in the same structure without that carrier.", "At a charge of −1, its 6 nearest S (at first 3.02 to 3.13 Å away) move about 0.15 Å outwards, its nearest Na (at first 3.40 Å away) moves about 0.2 Å inwards, and its 3 nearest As (at first 3.49 Å away) move about 0.05 Å inwards.", "With self-interaction taken out, the study in r²SCAN traps a hole 1.05 eV from the valence-band top, at a charge of 0. Methods can differ by half an eV or more on such a carrier, even on one structure.", "These further numbers aren't settled. A state at a charge of 0 isn't counted, since a carrier is bound less than in r²SCAN with its self-interaction taken out. If it is counted, then by HSE06's own states, at 0 and −1, (0/−1) lies 0.59 eV above the valence-band top.", "No starting structure put a second hole into the first one's distortion, so a state with two may lie lower than any here, which would deepen its level or add one.", "The study in r²SCAN has these doubts, which the hybrid hasn't tested. With the Fermi level at the valence-band top, As on Na's site and a distant vacancy of As together cost 1.3 eV less, so there this vacancy may turn into such a pair.", "HSE06 often makes so wide a gap too narrow, by a few tenths of an eV or, in the widest, by over 2 eV, so levels may lie further from one edge or both than is given, and one just inside the true gap may be missed.", "The remaining notes are on the crystal's structure and ground state.", "Learned potentials relaxed some other structures of this formula and put them higher, and DFT didn't calculate them, so one may still be lower."]}, "run_times": {"this_property": ["Our DFT code, r²SCAN single point (28 atoms, 3×3×3 k-mesh): 9 s on 4 vCPUs (Intel Xeon 6975P-C).", "Our DFT code, HSE06 single point with band energies (28 atoms, 3×3×3 k-mesh, bands at 2 k-points): 3.1 min on 16 vCPUs (Intel Xeon).", "Our DFT code, r²SCAN single point with band energies (28 atoms, 32 k-points, bands at 4 k-points): 14 s on 4 vCPUs (AMD EPYC).", "Our DFT code, r²SCAN DFPT Γ-point phonons, permittivity and Born charges with their ground state (28 atoms, 32 k-points, further k-points of its own for the field's response): 88 s on 16 vCPUs (AMD EPYC).", "pydefect, finite-size charge corrections, 19 runs: 2 to 4 s each on 4 vCPUs, summing to 65 s.", "Its runs, timed or not, include those on the perfect crystal, and the semilocal search for the defect's structures."]}}